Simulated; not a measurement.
{"formula": "Cu2O3", "space_group": "Ia-3", "property": "magnetic moments under pressure", "method": {"name": "r²SCAN, from cells of slightly less and more volume with the shape and atoms relaxed, at 0 K", "program": "dft", "known_error": "In our tests of r²SCAN on three strongly magnetic metals, the net moment's fall with pressure was within 12% of the measured one in two of them, but three times too small in YFe₂, and in 29 crystals whose d ln m/d ln V was 1 or more, another meta-GGA found no magnetic order in half, and typically differed by a factor of two in the rest."}, "notes": ["The remaining notes are on the crystal's structure and ground state.", "Without a U, r²SCAN can turn an insulating oxide or halide with moments into a metal.", "r²SCAN can give a metal moments that are too large, or that the real one lacks, and can choose the wrong order."], "caution": "Some of these results are doubtful; see the notes after them.", "structure": {"cell": {"a": 9.205}, "sites": [["Cu", "8a", 0, 0, 0], ["Cu", "24d", 0.2848, 0, 0.25], ["O", "48e", 0.0842, 0.127, 0.6487]], "relaxed_in": "r²SCAN", "starting_structure": "a calculated one from the Alexandria database"}, "values": {"log_moment_slope_with_log_volume": 1.03, "hydrostatic_bulk_modulus_GPa": 186}, "ground_state": {"method": "r²SCAN", "program": "dft", "energy_above_hull_meV_per_atom": 92, "magnetic_order": "antiferromagnetic"}, "notes_on_the_results": {"notes": ["With 2% less and more volume (steps of 0.02 in ln V), and the shape and atoms relaxed, in the same magnetic order, the pressure changes by +3.90 and −3.54 GPa, which is a bulk modulus of 186 GPa.", "The integral of the spin density's size, which is 0.19 μB per atom, changes by −2.02% when squeezed and by +2.11% when stretched, so d ln m/d ln V is 1.03.", "Its elastic constants didn't settle whether the structure is mechanically stable, and these results are for it with its symmetry kept.", "The remaining notes are on the crystal's structure and ground state.", "Another structure of this formula, one from the Materials Project in space group Fdd2, lies 19 meV per atom below the crystal.", "In its magnetic order, a distortion shifts atoms by up to 0.01 Å, which is averaged out in the structure that is given."]}, "run_times": {"this_property": ["r²SCAN relaxation in a fixed cell, 6 runs (40 atoms, 256 k-points, spin-polarised): from 2.7 min (3 steps) to 9.0 min (5 steps) on 16 vCPUs, summing to 31 min."]}}